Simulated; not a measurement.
{"title": "Selective deposition: GaMe₃ [trimethylgallium] on a layer of the inhibitor aniline on bare Mo(110)", "layer": {"each_molecule_binds_by": "aniline → C₆H₆N* + ½ H₂", "molecules_in_the_full_cell": 4, "molecules_per_nm2": 2.6, "note": "The layer is taken as given here, whether or not it would form and last at a process's temperature."}, "notation": "A star marks what is bound to the surface, and an inhibitor's group is written as its formula in square brackets.", "series": [{"series": "Selective deposition: GaMe₃ [trimethylgallium] on a layer of aniline on each surface", "what_changes": "the surface"}, {"series": "Selective deposition: each precursor on a layer of aniline on bare Mo(110)", "what_changes": "the precursor"}, {"series": "Selective deposition: GaMe₃ [trimethylgallium] on a layer of each inhibitor on bare Mo(110)", "what_changes": "the inhibitor"}], "method": {"slab": "The slab was cut from the bulk crystal, with 4 atomic layers. The lowest 2 are held at the bulk's places. Its pattern was then repeated in a wider cell. Learned potentials proposed the layer's packing. For this record DFT relaxed all but the 44 held atoms of the slab's 140 (Mo₈₈C₂₄H₂₄N₄), in a periodic cell of 12.96 by 13.34 Å at 117° (1.54 nm²) that is 25 Å high. Those atoms and that height are the full layer's.", "dft": "Plane-wave PAW DFT, with a cutoff of 510 eV (around which the plane waves fade out), a 2×2 mesh of k-points shifted from Γ by 0.5 and 0.5 of a step, Gaussian smearing of 0.2 eV and a dipole correction. Each gas is one molecule in a box, at the same cutoff. Structures were converged on r²SCAN+rVV10's own forces, to 0.05 eV/Å, or at worst 0.1, unless a doubt says otherwise, by our optimiser, in which a learned potential only chooses the next point. Each energy is then a single point with a search for lower electronic states, magnetic ones included. The values in optB88-vdW and rev-vdW-DF2 are such single points on r²SCAN+rVV10's structures, and not those methods' own minima or saddles.", "search": "The structures were proposed by the potential PET-MAD (PET-MAD-S 1.6, learned from r²SCAN without spin), with D3(BJ) added. For binding, the whole precursor was dropped on the layer from up to 32 starts, and the lowest were briefly annealed with the layer. A reaction's own start counts as bound too, unless the potential's way in to it has a hump that would hinder it. A lower start behind such a hump is noted, or listed as a reaction if it binds by over 1.8 eV. Each search's energies count from the lowest, in DFT, of a few forms of the layer alone, among them any lower one that it had itself made. These reactions were searched, unless a note says otherwise: the sort that is fastest on the clean face and up to two others, at the roomiest places that the layer leaves, and the likeliest of a few sorts of attack on the inhibitor. For each, the precursor was lowered into the layer from up to 32 starts, held with its bonds half made, and annealed. The lowest structures were climbed to saddles, or scanned along those bonds. Where the top was low, the precursor was also drawn back out by stages, to look for a higher point on its way in. DFT then converged the best path's top and its products, but didn't follow the path between them. A saddle has a negative curvature in DFT along the reacting bonds, and may have soft unstable motions besides. Where none was reached, the top is a structure that springs held, without the springs' energy, which can lie above or below the true saddle. Where the way in has a top too, the values are for the one whose free energy at 500 K is estimated to be higher, and each rate takes whichever is higher by its own method and temperature. A second learned potential also annealed some of the best structures, and its structure is used where DFT found that clearly lower. A lower pose or path, or another reaction altogether, may exist.", "states": "All of these are r²SCAN+rVV10's, unless a key names another method. An atom's number is its place in the cell, and a bonded neighbour is any atom within about 1.3 times the sum of the covalent radii, which at a saddle can be a mere contact. Energies count from the surface before the step, with any arriving gas far away. The dipole is the whole cell's, and is positive where its positive end is on top. The room above a site is the mean distance to the inhibitors' nearest heavy atom from points 1.5, 3 and 4.5 Å above it, each counted up to 6 Å. Positions are those of the precursor and the atoms that hold it, with the vacuum along +z.", "rates": "Rates are by transition-state theory, from each named method's energies on r²SCAN+rVV10's structures, with a value for each temperature. The spread is the range of the methods' logarithms. rev-vdW-DF2 and optB88-vdW are close kin, so their agreement shows little. Gases are ideal, with their translation, rigid rotation, symmetry number and spin. Estimated vibrations come from a rule of ours, which turns a gas's rigid motions into soft vibrations and is fitted to calculated ones, so their prefactors are only typical ones. On 919 calculated states, most of them outside that fit, it misses the free energy's thermal part by 12% on average (about 13-fold in a rate at 280 °C), and by far more with bulky ligands, so it's shifted to match a like calculated state where there is one. For a bulky precursor that is bonded or reacting on an insulator's layer, that shift instead comes from fits of ours to how tightly its structure is held, made on about 4,000 calculated states. With each face left out in turn, they miss those states' thermal part by 5% on average (about threefold in a rate at 250 °C). They're less sure in the most crowded states, and at a top that is no saddle. On a conductor's layer the same fits are used, and are less sure, since they were made on insulators. They're corrected there by half of their mean miss on the clean face, for that precursor or else for others. Every site is taken to cover 0.2 nm², to match the calculated one, to ignore its neighbours and to trap each molecule that strikes it while it's empty. Desorption follows from that by detailed balance. “At once” marks a constant over kT/h, about 10¹³ s⁻¹, where this theory fails and no spread is given. A reaction's rate is how fast an unreacted site is converted for good, if that were its only reaction. A product can fall back until its by-product leaves, or until a further step uses it up, which is assumed to take a second. Only the time that a site spends unreacted is counted, so a rate can exceed that step's. A reaction with no barrier, whose product lies below the bound molecule, is taken straight from the gas, with no wait as that molecule, so its rate is an upper limit. An H atom that splits off an arriving molecule on a metal is assumed not to return. The rate includes the wait for a molecule, so it can't exceed the collisions, and methods that all reach that limit may still differ on the barrier. Tunnelling, other conformers and a weakly bound molecule's free gliding are left out, so the spread isn't the whole error. These are single steps on an ideal face, and not rates of growth."}, "known_errors": ["This method's transition states missed our check against measurements: r²SCAN+rVV10 put 18 of 19, mostly of small molecules on silicon and metals, lower against the gas than experiments do, and was off by 0.38 eV on average (76% of their mean size, or 3.7 decades in a rate at 250 °C), and rev-vdW-DF2 by 0.30 eV (59%). A second check judged r²SCAN+rVV10's mean errors by pass marks that we fixed beforehand. Its measurements are mostly of small molecules, and its desorptions mostly of weakly bound ones, near 200 K. The 55 free-energy barriers to desorption from metals were 22% off, mostly too high, which passes, but is no better than guessing one value for all (rev-vdW-DF2 was 30% off, mostly too low, and misses). Without Au and Ag r²SCAN+rVV10's error is 32%, which would miss. The 31 on bare oxides and graphite were 18% off, which passes (rev-vdW-DF2 was 29% off, and misses). The 20 prefactors of desorption were 1.5 decades off, mostly too high, which only just passes, but is no better than guessing one value for all. The 16 free-energy barriers to a first reaction on metals were 26% off, mostly too low, which misses (rev-vdW-DF2 was 26% off, mostly too low, and misses). The 14 free-energy barriers to a layer's decomposition on metals were 51% off, mostly too high, which misses, and is no better than guessing one value for all (rev-vdW-DF2 was 50% off, and misses). The worst was four times too high, in a perfect layer that left its fragments no free site, and 3 more layers gave no value. The 10 chances that a precursor reacts at a collision were 4.2 decades off, too high in 8, which misses, and is no better than guessing one value for all (rev-vdW-DF2 was 4.0 decades off, too high in 8, and misses). About half of those references are our estimates from the dose that saturates a face, whereas the calculation is for its best site. The 12 chances that H₂ or CH₄ reacts at a collision with a metal were 1.6 decades off, too high in 12, which passes (rev-vdW-DF2 was 1.0 decades off, too high in 10, and passes). The 43 full layers' densities were 27% off, which misses. On metals the outcome was right for 42 of 43 molecules that react on heating, and 18 of 27 that leave whole, which misses. Another 5 of its slowest cases hadn't ended. No rate was checked for a precursor of Mo, Ru or Hf, on a native oxide, or for any precursor on a layer.", "The layer is one packing in a small periodic cell, on an ideal slab, and a missing molecule repeats in every cell. A real layer has a range of gaps, and boundaries and dirt, and can spread aside to make room. A co-reactant can also change it, as by hydrolysing a silane's remaining ligands. So these numbers don't say whether a real film grows. No barrier in a layer has been checked against a measurement.", "Forty cases on layers were searched again, from another seed and with twice the effort. In r²SCAN+rVV10, 76 bound states moved by 0.06 eV on average (5% of the binding), and three were lower by 0.2 to 0.9 eV. 126 reactions' tops moved by 0.15 eV (13% of their mean distance from the gas's level): 12 were lower by 0.2 to 1.3 eV, and 14 higher by 0.2 to 1.0. So the fastest rate at 250 °C moved over a hundredfold on 17 of 75 faces. Both searches share their potentials and their rules for sites, and can miss the same path.", "Outside the rates, energies are electronic ones, extrapolated to no smearing, with no zero-point, thermal or entropy terms and no spin–orbit coupling. They hold for this slab and coverage, and the slab's size wasn't varied for this case.", "These are calculated steps on ideal slabs, and no forecast of whether or where a film grows, even where the methods agree. A rule that we built on such steps called 22 of 50 published cases of selective deposition rightly (44%), where always saying “no selectivity” gets 25."], "on_the_full_layer": {"the_layer_alone": {"room_above_the_roomiest_site_Å": 2.8, "work_function_eV": 3.11, "dipole_e_Å": 1.47}, "binding": {"value": {"quantity": "adsorption energy of the whole precursor, which is negative where it binds", "eV": {"r²SCAN+rVV10": -0.71, "optB88-vdW": -0.76, "rev-vdW-DF2": -0.6}, "agreement": "The slab's 3 methods with dispersion agree on the sign, and span 0.16 eV, or 23% of r²SCAN+rVV10's value."}, "held_by": "no bond or hydrogen bond, going by distances", "shortest_distances_Å": {"its Ga to an inhibitor's C": 2.69}, "height_of_its_Ga_above_the_undisturbed_layer's_highest_heavy_atom_Å": 2.5, "bader_charge_of_the_bound_molecule_e": -0.05}, "reactions": [{"sort": "scission of its Ga–Me bond", "equation": "GaMe₃ → GaMe₂* + Me*", "outcome": "DFT converged a saddle.", "doubts": ["Some of these results are doubtful; see the notes after them."], "values": [{"quantity": "energy of the saddle, from the layer and the gas apart", "eV": {"r²SCAN+rVV10": 1.44, "optB88-vdW": 1.26, "rev-vdW-DF2": 1.55}, "agreement": "The slab's 3 methods with dispersion agree on the sign, and span 0.29 eV, or 20% of r²SCAN+rVV10's value."}, {"quantity": "barrier, from the bound precursor to the saddle", "eV": {"r²SCAN+rVV10": 2.15, "optB88-vdW": 2.02, "rev-vdW-DF2": 2.15}, "agreement": "The slab's 3 methods with dispersion span 0.13 eV, or 6% of r²SCAN+rVV10's value."}, {"quantity": "reaction energy with all the products on the surface, from the layer and the gas apart", "eV": {"r²SCAN+rVV10": 0.39, "optB88-vdW": 0.3, "rev-vdW-DF2": 0.57}, "agreement": "The slab's 3 methods with dispersion agree on the sign, and span 0.27 eV, or 69% of r²SCAN+rVV10's value."}], "notes": ["optB88-vdW's values are less sure, since the program warned of the reaction's top and the products on the surface (density in vacuum).", "rev-vdW-DF2's values are less sure, since the program warned of the reaction's top and the products on the surface (density in vacuum)."], "states": [{"state": "the reaction's top", "energy_eV": 1.44, "lengths_Å": {"Ga141–C146": 2.2, "Ga141–Mo80": 3.2, "C146–Mo70": 2.81}, "height_of_its_Ga_above_the_undisturbed_layer's_highest_heavy_atom_Å": 0.3, "bonded_neighbours_Å": {"Mo70": "10 Mo at 2.67 to 3.18, Ga141 2.68", "Mo80": "10 Mo at 2.61 to 3.25, Ga141 3.20", "Ga141": "C142 2.01, C150 2.03, C146 2.20, Mo70 2.68, Mo80 3.20", "C146": "H147 1.10, H148 1.11, H149 1.15, Ga141 2.20, Mo73 2.46, Mo74 2.51"}, "bader_charges_e": {"Mo70": 0.04, "Mo80": 0.08, "Ga141": 0.83, "C146": -0.64}, "work_function_eV": 3.32, "dipole_e_Å": 1.29}, {"state": "the products on the surface", "energy_eV": 0.39, "lengths_Å": {"Ga141–C146": 3.17, "Ga141–Mo80": 2.87, "C146–Mo70": 2.47}, "height_of_its_Ga_above_the_undisturbed_layer's_highest_heavy_atom_Å": 0.1, "bonded_neighbours_Å": {"Mo70": "C146 2.47, 10 Mo at 2.68 to 3.21, Ga141 2.75", "Mo80": "10 Mo at 2.58 to 3.20, Ga141 2.87", "Ga141": "C150 2.02, C142 2.04, C104 2.22, Mo70 2.75, Mo80 2.87, Mo75 2.93", "C146": "H149 1.09, H147 1.12, H148 1.14, Mo73 2.33, Mo74 2.34, Mo70 2.47"}, "bader_charges_e": {"Mo70": 0.12, "Mo80": 0.09, "Ga141": 0.77, "C146": -0.54}, "work_function_eV": 3.31, "dipole_e_Å": 1.3}], "notes_on_the_results": {"doubts": ["Its saddle wasn't followed down to the reactants and the products.", "The search moved inhibitors by up to 5.1 Å across the face, and the energies include that. No barrier to those moves was calculated, so the layer may block more than this shows."]}}, {"sort": "scission of one of its C–H bonds", "equation": "GaMe₃ → C₃H₈Ga* + H*, by C–H scission", "outcome": "DFT converged a saddle, which in the learned potential leads from the whole precursor to the products.", "doubts": ["Some of these results are doubtful; see the notes after them."], "values": [{"quantity": "energy of the saddle, from the layer and the gas apart", "eV": {"r²SCAN+rVV10": 1.31, "optB88-vdW": 1.06, "rev-vdW-DF2": 1.37}, "agreement": "The slab's 3 methods with dispersion agree on the sign, and span 0.31 eV, or 24% of r²SCAN+rVV10's value."}, {"quantity": "barrier, from the bound precursor to the saddle", "eV": {"r²SCAN+rVV10": 2.02, "optB88-vdW": 1.82, "rev-vdW-DF2": 1.97}, "agreement": "The slab's 3 methods with dispersion span 0.20 eV, or 10% of r²SCAN+rVV10's value."}, {"quantity": "that top less the same reaction's on the clean face, each from its own reactants apart, in its own cell and at its own best site, which needn't be the same one", "eV": {"r²SCAN+rVV10": 2.81, "optB88-vdW": 2.14, "rev-vdW-DF2": 2.57}, "agreement": "The slab's 3 methods with dispersion agree on the sign, and span 0.67 eV, or 24% of r²SCAN+rVV10's value."}, {"quantity": "reaction energy with all the products on the surface, from the layer and the gas apart", "eV": {"r²SCAN+rVV10": -0.39, "optB88-vdW": -0.53, "rev-vdW-DF2": -0.19}, "agreement": "The slab's 3 methods with dispersion agree on the sign, and span 0.34 eV, or 87% of r²SCAN+rVV10's value."}], "states": [{"state": "the reaction's top", "energy_eV": 1.31, "lengths_Å": {"C142–H143": 1.29, "H143–Mo80": 2.76, "C142–Mo74": 2.5}, "height_of_its_Ga_above_the_undisturbed_layer's_highest_heavy_atom_Å": 1.6, "bonded_neighbours_Å": {"Mo74": "H143 1.90, N128 2.30, C142 2.50, 10 Mo at 2.64 to 3.22", "Mo80": "10 Mo at 2.61 to 3.20", "C142": "H144 1.12, H145 1.14, H143 1.29, Ga141 2.00, Mo74 2.50, Mo70 2.58, Mo73 2.64", "H143": "C142 1.29, Mo74 1.90, Mo70 2.11"}, "bader_charges_e": {"Mo74": 0.37, "Mo80": 0.06, "C142": -0.69, "H143": -0.09}, "work_function_eV": 2.98, "dipole_e_Å": 1.58}, {"state": "the products on the surface", "energy_eV": -0.39, "lengths_Å": {"C142–H143": 3.0, "H143–Mo80": 1.86, "C142–Mo74": 2.26}, "height_of_its_Ga_above_the_undisturbed_layer's_highest_heavy_atom_Å": 0.9, "bonded_neighbours_Å": {"Mo74": "C142 2.26, N128 2.43, 10 Mo at 2.64 to 3.19, Ga141 3.14", "Mo80": "H143 1.86, 10 Mo at 2.57 to 3.17", "C142": "H145 1.13, H144 1.14, Ga141 2.04, Mo74 2.26, Mo73 2.33, Mo70 2.40", "H143": "Mo80 1.86, Mo70 1.88"}, "bader_charges_e": {"Mo74": 0.42, "Mo80": 0.19, "C142": -0.92, "H143": -0.46}, "work_function_eV": 3.35, "dipole_e_Å": 1.26}], "notes_on_the_results": {"doubts": ["The search moved inhibitors by up to 2.4 Å across the face, and the energies include that. No barrier to those moves was calculated, so the layer may block more than this shows."]}}, {"sort": "an attack at the inhibitor's own N–H", "equation": "[C₆H₅N]H* + GaMe₃ → [C₆H₅N]GaMe₂* + CH₄", "outcome": "DFT converged a saddle, which in the learned potential leads from the whole precursor to the products. On the way in between the inhibitors, the potential found no hump that lay above both its own top of the reaction and a level 1.1 eV under the gas.", "values": [{"quantity": "energy of the saddle, from the layer and the gas apart", "eV": {"r²SCAN+rVV10": 0.79, "optB88-vdW": 0.84, "rev-vdW-DF2": 0.94}, "agreement": "The slab's 3 methods with dispersion agree on the sign, and span 0.15 eV, or 19% of r²SCAN+rVV10's value."}, {"quantity": "barrier, from the bound precursor to the saddle", "eV": {"r²SCAN+rVV10": 1.5, "optB88-vdW": 1.6, "rev-vdW-DF2": 1.54}, "agreement": "The slab's 3 methods with dispersion span 0.10 eV, or 7% of r²SCAN+rVV10's value."}, {"quantity": "reaction energy with all the products on the surface, from the layer and the gas apart", "eV": {"r²SCAN+rVV10": -0.84, "optB88-vdW": -0.87, "rev-vdW-DF2": -0.71}, "agreement": "The slab's 3 methods with dispersion agree on the sign, and span 0.16 eV, or 19% of r²SCAN+rVV10's value."}, {"quantity": "reaction energy with its last product in the gas, from the layer and the gas apart", "eV": {"r²SCAN+rVV10": -0.67, "optB88-vdW": -0.67, "rev-vdW-DF2": -0.56}, "agreement": "The slab's 3 methods with dispersion agree on the sign, and span 0.11 eV, or 16% of r²SCAN+rVV10's value."}], "states": [{"state": "the reaction's top", "energy_eV": 0.79, "lengths_Å": {"H135–C142": 1.45, "Ga141–N128": 2.08, "N128–H135": 1.36, "Ga141–C142": 2.24}, "height_of_its_Ga_above_the_undisturbed_layer's_highest_heavy_atom_Å": 2.0, "bonded_neighbours_Å": {"N128": "C129 1.42, Ga141 2.08, Mo79 2.16", "H135": "Ga141 1.85", "Ga141": "H135 1.85, C150 1.96, C146 1.97, C142 2.24, N128 2.08", "C142": "H143 1.09, H144 1.09, H145 1.10, Ga141 2.24"}, "bader_charges_e": {"N128": -1.31, "H135": 0.33, "Ga141": 1.4, "C142": -0.4}, "work_function_eV": 3.28, "dipole_e_Å": 1.33}, {"state": "the products on the surface", "energy_eV": -0.84, "lengths_Å": {"H135–C142": 1.09, "Ga141–N128": 1.91, "N128–H135": 6.27, "Ga141–C142": 5.61}, "height_of_its_Ga_above_the_undisturbed_layer's_highest_heavy_atom_Å": 1.4, "bonded_neighbours_Å": {"N128": "C129 1.44, Ga141 1.91, Mo79 2.12, Mo74 2.44", "H135": "C142 1.09", "Ga141": "N128 1.91, C150 1.96, C146 1.96", "C142": "H143 1.09, H144 1.09, H145 1.09, H135 1.09"}, "bader_charges_e": {"N128": -1.34, "H135": -0.02, "Ga141": 1.39, "C142": 0.01}, "work_function_eV": 3.08, "dipole_e_Å": 1.49}, {"state": "the surface without what leaves", "energy_eV": -0.67, "lengths_Å": {"Ga141–N128": 1.91}, "height_of_its_Ga_above_the_undisturbed_layer's_highest_heavy_atom_Å": 1.4, "bonded_neighbours_Å": {"N128": "C129 1.44, Ga141 1.91, Mo79 2.12, Mo74 2.44", "Ga141": "N128 1.91, C150 1.96, C146 1.96"}, "bader_charges_e": {"N128": -1.34, "Ga141": 1.39}, "work_function_eV": 3.07, "dipole_e_Å": 1.5}], "positions_Å": {"the reaction's top": "Mo79 -1.77 4.83 12.83; N128 -1.37 4.47 14.92; C129 -1.00 3.12 14.71; H135 -2.35 4.57 15.86; Ga141 -0.85 4.86 16.90; C142 -3.07 4.69 17.11; H143 -3.41 3.68 17.34; H144 -3.90 5.26 16.69; H145 -2.85 5.18 18.07; C146 -0.34 6.60 17.66; H147 0.58 7.01 17.24; H148 -0.15 6.40 18.72; H149 -1.13 7.34 17.59; C150 -0.25 3.22 17.81; H151 -0.60 3.27 18.84; H152 -0.65 2.31 17.35; H153 0.84 3.14 17.82"}}], "rates": {"celsius": [150, 250, 350], "gas_pressure_Pa": 10, "log10_collisions_with_a_site_per_second": [4.4, 4.3, 4.3], "the_whole_molecule": {"vibrations": "estimated", "entropy_of_adsorption_J_per_mol_K_at_250_C_and_1_bar": -153, "desorption": {"log10_prefactor_per_second_at_250_C": 16.1, "arrhenius_activation_energy_eV_at_250_C": {"r²SCAN+rVV10": 0.6, "rev-vdW-DF2": 0.48, "optB88-vdW": 0.64}, "log10_rate_constant_per_second": {"r²SCAN+rVV10": [9.0, 10.3, 11.2], "rev-vdW-DF2": [10.3, 11.4, 12.2], "optB88-vdW": [8.4, 9.9, 10.9], "spread": [1.9, 1.5, 1.3]}}, "log10_share_of_sites_taken_if_it_did_not_react": {"r²SCAN+rVV10": [-4.6, -6.0, -7.0], "rev-vdW-DF2": [-5.9, -7.1, -7.9], "optB88-vdW": [-4.0, -5.6, -6.6], "spread": [1.9, 1.5, 1.3]}}, "reactions": [{"equation": "GaMe₃ → GaMe₂* + Me*", "note": "By r²SCAN+rVV10 at 150 °C its product mostly falls back, so its rate rests on the assumed further step, and would be higher if that is quicker.", "vibrations": "estimated", "over_its_transition_state_from_the_bound_molecule": {"log10_prefactor_per_second_at_250_C": 8.7, "log10_rate_constant_per_second": {"r²SCAN+rVV10": [-16.3, -11.5, -8.3], "rev-vdW-DF2": [-16.2, -11.5, -8.2], "optB88-vdW": [-14.7, -10.2, -7.2], "spread": [1.6, 1.3, 1.1]}}, "log10_rate_per_site_per_second_if_it_were_the_only_reaction": {"r²SCAN+rVV10": [-21.7, -20.6, -19.9], "rev-vdW-DF2": [-23.7, -22.3, -21.3], "optB88-vdW": [-20.4, -19.7, -19.1], "spread": [3.3, 2.6, 2.2]}}, {"equation": "GaMe₃ → C₃H₈Ga* + H*, by C–H scission", "vibrations": "estimated", "over_its_transition_state_from_the_bound_molecule": {"log10_prefactor_per_second_at_250_C": 9.2, "log10_rate_constant_per_second": {"r²SCAN+rVV10": [-13.0, -8.7, -5.9], "rev-vdW-DF2": [-12.3, -8.2, -5.4], "optB88-vdW": [-10.6, -6.8, -4.2], "spread": [2.4, 1.9, 1.7]}}, "log10_rate_per_site_per_second_if_it_were_the_only_reaction": {"r²SCAN+rVV10": [-17.6, -14.8, -12.8], "rev-vdW-DF2": [-18.3, -15.3, -13.3], "optB88-vdW": [-14.6, -12.4, -10.8], "spread": [3.7, 2.9, 2.5]}}, {"equation": "[C₆H₅N]H* + GaMe₃ → [C₆H₅N]GaMe₂* + CH₄, where the inhibitor's group is in square brackets", "vibrations": "estimated", "over_its_transition_state_from_the_bound_molecule": {"log10_prefactor_per_second_at_250_C": 9.8, "arrhenius_activation_energy_eV_at_250_C": {"r²SCAN+rVV10": 1.33, "rev-vdW-DF2": 1.37, "optB88-vdW": 1.43}, "log10_rate_constant_per_second": {"r²SCAN+rVV10": [-6.1, -3.1, -1.0], "rev-vdW-DF2": [-6.5, -3.4, -1.3], "optB88-vdW": [-7.2, -4.0, -1.8], "spread": [1.1, 0.9, 0.8]}}, "log10_reverse_rate_constant_per_second": {"r²SCAN+rVV10": [-5.8, -2.3, 0.0], "rev-vdW-DF2": [-6.0, -2.6, -0.2], "optB88-vdW": [-6.7, -3.1, -0.7], "spread": [0.9, 0.8, 0.7]}, "desorption_of_its_by_product": "at once", "log10_chance_that_a_colliding_molecule_reacts_before_it_leaves": {"r²SCAN+rVV10": [-15.1, -13.4, -12.3], "rev-vdW-DF2": [-16.9, -14.9, -13.5], "optB88-vdW": [-15.6, -13.9, -12.6], "spread": [1.8, 1.5, 1.2]}, "log10_rate_per_site_per_second_if_it_were_the_only_reaction": {"r²SCAN+rVV10": [-10.7, -9.1, -8.0], "rev-vdW-DF2": [-12.5, -10.6, -9.2], "optB88-vdW": [-11.3, -9.6, -8.4], "spread": [1.8, 1.5, 1.2]}}]}}, "on_the_layer_with_one_molecule_missing": {"the_layer_alone": {"room_above_the_roomiest_site_Å": 3.7, "work_function_eV": 3.27, "dipole_e_Å": 1.34}, "binding": {"value": {"quantity": "adsorption energy of the whole precursor, which is negative where it binds", "eV": {"r²SCAN+rVV10": -1.98, "optB88-vdW": -1.65, "rev-vdW-DF2": -1.65}, "agreement": "The slab's 3 methods with dispersion agree on the sign, and span 0.33 eV, or 17% of r²SCAN+rVV10's value."}, "held_by": "bonding of its Ga to the face's Mo and bonding of its C to the face's Mo", "shortest_distances_Å": {"its Ga to the face's Mo": 2.7}, "height_of_its_Ga_above_the_undisturbed_layer's_highest_heavy_atom_Å": -0.1, "bader_charge_of_the_bound_molecule_e": -0.69}, "reactions": [{"sort": "scission of its Ga–Me bond", "equation": "GaMe₃ → GaMe₂* + Me*"}, {"sort": "the reaction of a pose as DFT relaxed it", "equation": "GaMe₃ → its products* (Ga–C parted)", "outcome": "A pose that the learned potential had reached from the gas, with springs keeping the precursor whole, reacted as DFT relaxed it. No barrier before that pose was searched for.", "values": [{"quantity": "reaction energy with all the products on the surface, from the layer and the gas apart", "eV": {"r²SCAN+rVV10": -2.4, "optB88-vdW": -2.07, "rev-vdW-DF2": -2.09}, "agreement": "The slab's 3 methods with dispersion agree on the sign, and span 0.33 eV, or 14% of r²SCAN+rVV10's value."}], "states": [{"state": "the products on the surface", "energy_eV": -2.4, "height_of_its_Ga_above_the_undisturbed_layer's_highest_heavy_atom_Å": -0.1, "bonded_neighbours_Å": {"Ga128": "C133 1.99, C137 2.02, Mo77 2.57, Mo78 2.71, Mo82 3.17"}, "bader_charges_e": {"Ga128": 0.6}, "work_function_eV": 3.31, "dipole_e_Å": 1.3}], "positions_Å": {"the products on the surface": "Mo77 -1.13 10.29 12.56; Mo78 -1.59 7.58 12.68; Mo82 -3.84 9.71 12.63; Mo87 -6.42 9.13 12.62; Ga128 -1.62 9.21 14.84; C129 -4.87 8.88 14.49; H130 -4.53 7.93 14.93; H131 -5.96 8.95 14.76; H132 -4.40 9.67 15.10; C133 -1.51 10.38 16.44; H134 -0.55 10.27 16.95; H135 -2.29 10.09 17.15; H136 -1.64 11.44 16.19; C137 -1.89 7.35 15.58; H138 -1.01 7.12 16.19; H139 -2.76 7.45 16.23; H140 -2.10 6.51 14.90"}}], "not_searched": ["No further reaction was searched, since in the learned potential the precursor reacts freely with the face itself."], "rates": {"celsius": [150, 250, 350], "gas_pressure_Pa": 10, "log10_collisions_with_a_site_per_second": [4.4, 4.3, 4.3], "the_whole_molecule": {"vibrations": "estimated", "entropy_of_adsorption_J_per_mol_K_at_250_C_and_1_bar": -219, "desorption": {"log10_prefactor_per_second_at_250_C": 19.6, "arrhenius_activation_energy_eV_at_250_C": {"r²SCAN+rVV10": 1.9, "rev-vdW-DF2": 1.57, "optB88-vdW": 1.57}, "log10_rate_constant_per_second": {"r²SCAN+rVV10": [-3.1, 1.3, 4.2], "rev-vdW-DF2": [0.8, 4.4, 6.8], "optB88-vdW": [0.8, 4.4, 6.8], "spread": [3.9, 3.1, 2.6]}}, "log10_share_of_sites_taken_if_it_did_not_react": {"r²SCAN+rVV10": [0.0, 0.0, -0.2], "rev-vdW-DF2": [0.0, -0.4, -2.6], "optB88-vdW": [0.0, -0.3, -2.5], "spread": [0.0, 0.4, 2.4]}}, "reactions": [{"equation": "GaMe₃ → GaMe₂* + Me*"}, {"equation": "GaMe₃ → its products* (Ga–C parted)", "note": "No barrier was found on the path to its product. By r²SCAN+rVV10 at 350 °C its product mostly falls back, so its rate rests on the assumed further step, and would be higher if that is quicker.", "vibrations": "estimated", "log10_rate_of_first_reaching_its_product_per_site_per_second": {"r²SCAN+rVV10": [4.4, 4.3, 4.3], "rev-vdW-DF2": [4.4, 4.3, 4.3], "optB88-vdW": [4.4, 4.3, 4.3], "spread": [0.0, 0.0, 0.0]}, "log10_rate_per_site_per_second_if_it_were_the_only_reaction": {"r²SCAN+rVV10": [4.4, 4.3, 3.8], "rev-vdW-DF2": [4.4, 4.1, 1.4], "optB88-vdW": [4.4, 4.1, 1.3], "spread": [0.0, 0.2, 2.5]}}]}}, "run_times": ["annealing of the layer with the learned potential PET-MAD and D3(BJ), 2 runs (127 to 140 atoms): 355 to 423 s each on 16 vCPUs (AMD EPYC).", "search for the precursor's poses on the layer with the learned potential PET-MAD and D3(BJ), 2 runs (140 to 153 atoms): 698 to 769 s each on 16 vCPUs (AMD EPYC).", "search for the precursor's reaction in the layer with the learned potential PET-MAD and D3(BJ), 4 runs (140 to 153 atoms): 1,810 to 3,666 s each on 16 vCPUs (AMD EPYC, Intel Xeon).", "r²SCAN+rVV10 relaxation of a molecule in the DFT code, with the learned potential PET-MAD choosing the steps, 2 runs (5 to 13 atoms): 17 to 37 s each on 8 vCPUs (AMD EPYC).", "r²SCAN+rVV10 single point of a molecule in the DFT code, with a search for lower electronic states, 2 runs (5 to 13 atoms): 14 to 38 s each on 8 vCPUs (AMD EPYC).", "r²SCAN+rVV10 relaxation, with the learned potential PET-MAD choosing the steps, 15 runs (127 to 153 atoms): 79 to 1,600 s each on 16 vCPUs (AMD EPYC, Intel Xeon).", "anneals by molecular dynamics, and relaxations with a learned potential, and not DFT, 9 runs (140 to 153 atoms): 139 to 188 s each on one shared H100.", "r²SCAN+rVV10 single point, with a search for lower electronic states, 14 runs (127 to 153 atoms): 899 to 3,062 s each on 16 vCPUs (AMD EPYC, Intel Xeon).", "r²SCAN+rVV10 search for a saddle in the DFT code, with the learned potential PET-MAD choosing the steps, 7 runs (140 to 153 atoms): 599 to 1,840 s each on 16 vCPUs (AMD EPYC, Intel Xeon).", "rev-vdW-DF2 single point, with a search for lower electronic states, 14 runs (127 to 153 atoms): 399 to 2,110 s each on 16 vCPUs (AMD EPYC, Intel Xeon).", "optB88-vdW single point, with a search for lower electronic states, 14 runs (127 to 153 atoms): 435 to 2,169 s each on 16 vCPUs (AMD EPYC, Intel Xeon).", "rev-vdW-DF2 single point of a molecule in the DFT code, with a search for lower electronic states, 2 runs (5 to 13 atoms): 11 to 29 s each on 8 vCPUs (AMD EPYC, Intel Xeon).", "optB88-vdW single point of a molecule in the DFT code, with a search for lower electronic states, 2 runs (5 to 13 atoms): 11 to 31 s each on 8 vCPUs (AMD EPYC, Intel Xeon)."]}